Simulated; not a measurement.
{"step": "CH3NCCH2* → CH3NCCH* + H*", "face": "RuAl(100)", "about": "Part of a network of reactions for the thermal atomic layer deposition of RuAl on itself. The slab was cut from the crystal at rev-vdW-DF2's lattice (a = 2.993 Å), and is 8.8 Å thick, with its lowest 57% of atoms held and Al outermost. In rev-vdW-DF2 it had the lowest surface energy of 8 endings of 5 low-index faces that aren't polar, each in its smallest cell, at chemical potentials midway between those of the film's equilibria with its two neighbouring solids. In rev-vdW-DF2's tests of this slab with Cl, CO and an adatom, a finer k-mesh than the energies' moved an energy of adsorption by up to 0.02 eV (0.9%), a wider cell (where the site was the same) by 0.02 eV (0.9%), and more held layers by 0.02 eV (1.2%), where the percentages are of those energies' mean size.", "method": "Plane-wave PAW DFT in our DFT code. rev-vdW-DF2 made the structures and vibrations, from starts that learned potentials proposed, and r²SCAN+rVV10, optB88-vdW and RPBE are single points on those structures. optB88-vdW is close kin to rev-vdW-DF2, so their agreement shows little, and RPBE has no dispersion, so it binds large fragments too weakly. A star marks what is adsorbed. Each fragment is alone in its cell on a clean face, where a film that grows is crowded and rough. Energies are electronic, with no zero-point energy unless they say so. The slab is Al48Ru36, with its lowest 48 atoms held, in a cell of 1.07 nm² by 25 Å, with a dipole correction. Its k-mesh is 2×2 shifted for structures and 3×3 for energies, which are extrapolated from a Gaussian smearing of 0.2 eV. Each energy had a search for lower electronic states. rev-vdW-DF2's also tested for a magnet, and the other methods have spin only where it found one. Wavenumbers are with the slab held still, so by the reduced mass the stretch of a bond to one of its atoms is too low, by up to about half where that atom is much the lighter. Reactants and products are each at their lowest found, and apart, from runs that aren't among those timed here. Free molecules and solids were relaxed in rev-vdW-DF2 too, in cells and meshes of their own, and each method has one cutoff for them and the slab. Atoms count as bonded within 1.22 times the sum of their covalent radii plus 0.1 Å, and hollows of different stacking aren't told apart.", "search": "The learned potential PET-MAD began 18 scans and 40 guesses with the bonds half made, and refined the lowest, which it also tried at 24 other places. Another learned potential climbed from 32 copies of the lowest tops. DFT tried 2 of the lowest paths, and a lower one may exist. Moves between sites and conformers are taken to be faster than the step. One calculator jumped between all these structures, which is the likely cause of any warning on its trajectory's energy.", "known_errors": ["Against 15 barriers of small molecules on Ru, Rh, Ir and NiAl, derived from measurements (three are those of functionals that match molecular beams, one of them RPBE), the mean absolute error was 0.41 eV (46% of the mean size) in rev-vdW-DF2, 0.50 (55%) in r²SCAN+rVV10, 0.35 (39%) in optB88-vdW and 0.16 (18%) in RPBE. On average rev-vdW-DF2 put the 7 from the gas 0.56 eV (77%) too low, the 5 splittings on the surface 0.29 eV (31%) too low and the 3 recombinations 0.28 eV (22%) too high. In rev-vdW-DF2, 29 differences between them of over 0.2 eV (0.87 on average) were 58% off, and 86% had the right sign. So rev-vdW-DF2 missed our pass mark (0.2 eV and 25%, with differences under 50% off and 85% right in sign). RPBE met it. Trends between faces are barely tested. No measured case had a halogen, a precursor or a large ligand, or was on Mo or a silicide.", "A random 162 steps were searched again on PET-MAD alone, about three times as hard and from another seed. In rev-vdW-DF2 its top was over 0.1 eV lower (about 14% of a typical barrier) in 24, and that much higher in 11. Only 10 of the lower ones were converged saddles that lead to the products, and those were at most 0.5 eV lower.", "As a test of the program alone, VASP made r²SCAN+rVV10 single points on the same structures for 1099 steps of smaller fragments without spin. Its barriers differed from our DFT code's by a mean 0.004 eV (0.6% of their mean size), and by at most 0.03."], "outcome": "The top is a saddle that was converged on DFT's forces, with a negative curvature along its mode. DFT relaxations from its two sides gave the structures before and after it. Those could stop at 0.05 eV/Å, so either may be a shelf and no true minimum.", "top_above_the_reactants_eV": {"rev-vdW-DF2": 1.49, "r²SCAN+rVV10": 1.38, "optB88-vdW": 1.66, "RPBE": 1.66, "range": "0.28 eV, 18% of their mean size (0.28 eV without RPBE)"}, "top_above_the_free_molecule_eV": {"rev-vdW-DF2": -1.0, "r²SCAN+rVV10": -1.1, "optB88-vdW": -0.91, "RPBE": 0.05, "range": "1.15 eV, 150% of their mean size (0.19 eV without RPBE)", "signs": "differ, but only by RPBE's"}, "reaction_energy_eV": {"rev-vdW-DF2": 0.62, "r²SCAN+rVV10": 0.66, "optB88-vdW": 0.66, "RPBE": 0.72, "range": "0.10 eV, 15% of their mean size (0.04 eV without RPBE)", "signs": "agree"}, "rates": {"about": "By transition-state theory, at kT/h over the highest in free energy of the top and the two sides, with no tunnelling, diffusion or count of equivalent paths. Where two fragments meet, a constant is per site, and is to be multiplied by both coverages. The adsorbate's atoms vibrate harmonically on a rigid slab, with imaginary modes and those under 50 cm⁻¹ raised to that, which understates the entropy of what is loosely bound.", "°C": [200, 300, 400], "forward": {"rev-vdW-DF2_zero_point_change_to_the_top_eV": -0.18, "rev-vdW-DF2_prefactor_over_the_top_at_300_°C_per_s": "1.4e+13", "log10_rate_constant_per_s": {"rev-vdW-DF2": [-0.8, 1.7, 3.5], "r²SCAN+rVV10": [0.3, 2.6, 4.2], "optB88-vdW": [-2.7, 0.1, 2.1], "RPBE": [-2.7, 0.2, 2.2], "range": [3.0, 2.5, 2.1], "range_without_RPBE": [3.0, 2.5, 2.1]}}, "backward": {"rev-vdW-DF2_zero_point_change_to_the_top_eV": -0.05, "rev-vdW-DF2_prefactor_over_the_top_at_300_°C_per_s": "1.4e+13", "log10_rate_constant_per_s": {"rev-vdW-DF2": [4.4, 6.0, 7.1], "r²SCAN+rVV10": [6.0, 7.3, 8.2], "optB88-vdW": [2.9, 4.8, 6.0], "RPBE": [3.6, 5.3, 6.5], "range": [3.1, 2.5, 2.2], "range_without_RPBE": [3.1, 2.5, 2.2]}}, "from_the_gas": {"about": "Of an ideal gas that is trapped at every collision, and then either leaves or takes this step, on 15 sites a nm².", "collisions_per_site_and_s_at_10_Pa": [11000.0, 9900.0, 9100.0], "log10_chance_per_collision": {"rev-vdW-DF2": [0.0, 0.0, 0.0], "r²SCAN+rVV10": [0.0, 0.0, 0.0], "optB88-vdW": [0.0, 0.0, 0.0], "RPBE": [-5.0, -5.0, -5.0], "range": [5.0, 5.0, 5.0], "range_without_RPBE": [0.0, 0.0, 0.0]}}}, "in_rev-vdW-DF2": {"apart": {"CH3NCCH2*": "C to 1 Al (×2); N to 1 Al", "CH3NCCH*": "C to 2 Al; C to 4 Al and 1 Ru; N to 2 Al", "H*": "H to 1 Al"}, "along_the_path": {"before": {"eV_against_the_top_on_the_structures_mesh": -0.95, "parting_C1–H2_Å": 1.11, "bonded": "C to 1 Al; C to 3 Al and 1 Ru; N to 1 Al"}, "top": {"eV_against_the_top_on_the_structures_mesh": 0.0, "parting_C1–H2_Å": 1.54, "bonded": "C to 2 Al; H to 2 Al and 1 Ru; C to 3 Al and 1 Ru; N to 1 Al"}, "after": {"eV_against_the_top_on_the_structures_mesh": -0.61, "parting_C1–H2_Å": 2.5, "bonded": "C to 2 Al; H to 1 Ru; C to 4 Al and 1 Ru; N to 1 Al"}}, "at_the_top": {"bonds_to_the_slab_Å": {"C1–Al(s)": [2.04, 2.51], "H2–Al(s)": [1.93, 1.99], "H2–Ru(s)": [2.0], "C4–Ru(s)": [2.23], "C4–Al(s)": [2.24, 2.41, 2.45], "N5–Al(s)": [1.89]}, "own_bonds_Å": {"C1–H3": 1.1, "C1–C4": 1.42, "C4–N5": 1.37, "N5–C6": 1.45, "C6–H7": 1.1, "C6–H8": 1.11, "C6–H9": 1.1}, "bader_charge_e": -2.04, "bader_charges_e": {"C1": -0.74, "H2": -0.15, "H3": 0.01, "C4": -0.15, "N5": -1.37, "C6": 0.35, "H7": 0.0, "H8": -0.01, "H9": 0.0}, "work_function_eV": {"clean": 3.36, "with_it": 3.31}, "d_band_centre_of_the_bonded_atoms_when_clean_eV": -1.24, "largest_move_of_a_slab_atom_Å": 0.2, "wavenumbers_cm-1": "1347i 76 153 174 192 233 276 334 476 537 653 767 907 988 1059 1077 1097 1145 1158 1325 1402 1427 1441 2872 2938 2984 3003", "structure_Å": "C1 0.00 0.00 1.70; H2 -1.11 0.42 0.71; H3 -0.18 0.05 2.78; C4 0.72 -1.06 1.10; N5 1.29 -2.14 1.72; C6 1.09 -2.36 3.14; H7 1.67 -3.25 3.45; H8 0.02 -2.54 3.38; H9 1.43 -1.50 3.73; Al(s) -1.21 -1.45 0.04; Al(s) 0.57 1.20 0.16; Ru(s) -1.55 0.68 -1.22; Ru(s) 0.92 -1.00 -1.12; Al(s) 1.42 -3.15 0.12"}}, "notes": ["No barrier was sought between the gas and its adsorbed state."], "run_times": ["a search for a fragment's poses with the learned potential PET-MAD (93 atoms): 428 s on 16 vCPUs (AMD EPYC).", "a search for a step's saddles with the learned potential PET-MAD (93 atoms): 591 s on 16 vCPUs (Intel Xeon).", "rev-vdW-DF2 search for a saddle and its ends in our DFT code, with the learned potential PET-MAD choosing the steps (93 atoms): 1,277 s on 16 vCPUs (Intel Xeon).", "rev-vdW-DF2 relaxation of a slab in our DFT code (84 atoms): 28 s on 16 vCPUs (AMD EPYC).", "rev-vdW-DF2 single point on a slab in our DFT code, with a search for lower electronic states, 3 runs (84 to 93 atoms): 19 to 231 s each on 16 vCPUs (AMD EPYC).", "r²SCAN+rVV10 single point on a slab in our DFT code, with a search for lower electronic states, 2 runs (84 to 93 atoms): 89 to 111 s each on 16 vCPUs (AMD EPYC).", "optB88-vdW single point on a slab in our DFT code, with a search for lower electronic states, 2 runs (84 to 93 atoms): 42 to 52 s each on 16 vCPUs (AMD EPYC).", "RPBE single point on a slab in our DFT code, with a search for lower electronic states, 2 runs (84 to 93 atoms): 21 to 40 s each on 16 vCPUs (AMD EPYC).", "searches for saddles and their ends with a learned potential, and not DFT (93 atoms): 6 s on one shared H100.", "rev-vdW-DF2 force constants of an adsorbate by finite differences in our DFT code, 2 runs (93 atoms): 345 to 498 s each on 16 vCPUs (AMD EPYC)."]}